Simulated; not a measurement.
{"formula": "CeHCl2", "space_group": "P6_3/mmc", "property": "magnetic ground state among collinear orders", "method": {"name": "r²SCAN+rVV10", "program": "dft", "known_error": "On compounds of Ce, Yb and the actinides in our tests, it told rightly whether a magnet has a net moment or is an antiferromagnet in 29 of 41, and gave moments to 30 of 43 that have no magnetic order."}, "notes": ["The moments are spins alone, and a site's is that within a sphere whose radius is about 0.4 of its atom's shortest bond.", "r²SCAN leaves the 4f electron of trivalent Ce at the Fermi level, which can make an insulator a metal. A partly filled 4f shell has several states in r²SCAN, and a calculation can end in one that is up to 0.1 eV per atom above the lowest.", "The moment on Ce is the spin alone, without the orbital moment, which opposes the spin and is usually larger."], "caution": "Some of these results are doubtful; see the notes after them.", "values": {"magnetic_order": "antiferromagnetic", "kind_of_order_is_decided_in_this_method": false, "net_moment_μB_per_formula_unit": 0.0, "site_moments_μB": {"Ce": [0.92, -0.92]}, "list_of_orders": [{"order": "spins opposed in 2/3 of the Ce–Ce pairs at 3.95 Å, none at 6.45 Å and 1/3 at 6.84 Å", "energy_meV_per_magnetic_atom": -138}, {"order": "spins opposed in 2/3 of the Ce–Ce pairs at 3.95 Å, all at 6.45 Å and 1/3 at 6.84 Å", "energy_meV_per_magnetic_atom": -138}, {"order": "spins opposed in 2/3 of the Ce–Ce pairs at 3.95 Å, half at 6.45 Å and 2/3 at 6.84 Å", "energy_meV_per_magnetic_atom": -83}, {"order": "spins opposed in none of the Ce–Ce pairs at 3.95 Å, half at 6.45 Å and none at 6.84 Å", "energy_meV_per_magnetic_atom": -77}, {"order": "the ground state's order (spins opposed in 2/3 of the Ce–Ce pairs at 3.95 Å, none at 6.45 Å and 2/3 at 6.84 Å)", "energy_meV_per_magnetic_atom": -6.3}, {"order": "parallel spins", "energy_meV_per_magnetic_atom": 0}]}, "structure": {"cell": {"a": 3.968, "c": 12.852}, "sites": [["Ce", "2b", 0, 0, 0.25], ["H", "2c", "1/3", "2/3", 0.25], ["Cl", "4f", "1/3", "2/3", 0.6121]], "relaxed_in": "r²SCAN+rVV10", "starting_structure": "a calculated one from the Open Quantum Materials Database"}, "ground_state": {"method": "r²SCAN+rVV10", "program": "dft", "energy_above_hull_meV_per_atom": 0}, "notes_on_the_results": {"notes": ["By their coarse meshes of k-points, the list's energies can be several meV off.", "The magnetic order is undecided, since the states that were compared may fill their orbitals differently. The values are for the one that ends lowest. Spins are opposed in 2/3 of the Ce–Ce pairs at 3.97 Å. The spins form alternating (100) layers, 3.4 Å apart.", "This is the lowest state found from nine collinear starts. The list's distances and energies, per Ce, are from rougher runs with fewer k-points, on the structure to which parallel spins first relaxed. With the two compared states relaxed and with the full k-points, this state lies 127 meV per Ce below parallel spins. The order that is lowest in the list has no final run to set against this one, so the pattern of the opposed spins is in doubt. The list leaves out further states, from −6.2 up.", "In our runs on such 4f spins, the parallel order and the best opposed one mostly lie within a few meV, so a difference this large probably comes from another filling of the 4f orbitals. So the order is in doubt.", "Parallel spins gain 7.7 meV per Ce by a distortion that changes the crystal's symmetry, to which an opposed order led, and the comparison allows for that. Much of that gain may come from another filling of the f orbitals, and not from the atoms' moves.", "In its magnetic order, a distortion strains the crystal by up to 0.4% and shifts atoms by up to 0.01 Å, which is averaged out in the structure that is given.", "Beside the open 4f shell of trivalent Ce, the gap in r²SCAN+rVV10 usually opens at the 4f levels, and one of this size was typically a third of HSE06's in our tests."]}}